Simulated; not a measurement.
{"material": "amorphous SiO₂/largely crystalline HfO₂ with an oxide layer of 75% Be and 25% Ce", "family": "dipole layers between amorphous silica and largely crystalline hafnia", "design": {"dopant": "Be", "codopant": "Ce", "share": 25}, "added_cations_1e14_per_cm2": {"Be": 5.44, "Ce": 1.81}, "method": "Learned potentials made this structure. NEP89 quenched the two films, and PET-MAD relaxed them, and then, with every mass set to 25 u, melted the middle of the stack at 5000 K, held it at 3200 K for 4.5 ps, cooled it to 1400 K in 9 ps and then to 100 K, and relaxed it. r²SCAN at 500 eV (PAW, Γ point, dipole correction) then relaxed it for up to 12 steps, towards 0.12 eV/Å. Atoms tagged 0 stayed where the potentials put them, and those tagged 2 moved as one body. The undoped stacks' and crystalline oxides' values were calculated beforehand in the DFT code, with the same PAW files. A threshold shift is the vacuum step of a blank, which is the same stack with a layer of HfO₂, less this stack's.", "check_against_measurements": "This method missed its check: for six elements, differences between mean shifts were 0.32 V off, where 0.25 was allowed and predicting no change gives 0.44. That supports a large change's direction, and not its size. The other quantities are unchecked. No measured shift was compared for Be. No measured shift was compared for Ce.", "limits": "There is no silicon channel, gate metal or fixed charge, and the layer was put at the interface by hand. The potentials have no explicit long-range electrostatics. PET-MAD's energies favour large dipoles more than r²SCAN's do, so it probably exaggerates differences between layers. The slab's free faces can set its gap. The melt's height is fixed by an assumed volume for each oxide, which the added thickness mostly repeats.", "note": "This is one small glass. Its step scatters from glass to glass by 0.6 to 1.2 V, depending on the layer, so only the mean of many is a prediction. A state's shares are as the DFT code divides it among the atoms, and another division would give other shares.", "zero_of_the_shifts": "The blank only adds HfO₂ to HfO₂, which should shift nothing, yet its vacuum step lies 0.26 ± 0.05 V from that of the stack with no layer, for an unknown cause. So the zero of these shifts is unsure by about that much, and those from the blank were mostly more negative than the measured ones. This layer's mean shift is negative from the blank and positive from the stack with no layer, so the calculation doesn't show which way it moves a threshold.", "threshold_shift_of_all_cells_V": {"mean": -0.1, "standard_error": 0.067, "cells": 124, "mean_from_the_stack_with_no_layer": 0.153}, "r2SCAN": {"vacuum_step_hafnia_less_silica_eV": -2.4, "slab_gap_eV": 1.172, "highest_filled_state_shares": {"O": 0.92, "Si": 0.01, "Hf": 0.03, "Ce": 0.0, "Be": 0.03}, "lowest_empty_state_shares": {"O": 0.04, "Si": 0.0, "Hf": 0.0, "Ce": 0.96, "Be": 0.0}, "threshold_shift_V": 0.725, "largest_force_left_eV_per_angstrom": 0.101, "dopants": {"Be": {"effective_coordination_number": 3.18, "oxygen_bond_angstrom": 1.568, "share_of_its_oxygens_on_Si": 0.59, "share_of_its_oxygens_on_Hf": 0.59}, "Ce": {"effective_coordination_number": 5.25, "oxygen_bond_angstrom": 2.257, "share_of_its_oxygens_on_Si": 0.27, "share_of_its_oxygens_on_Hf": 0.73}}, "Si_O_Si_bridges": 41, "oxygens_on_one_Si": 14, "O_O_bonds": 0}, "structure_from_the_learned_potentials": {"cell_angstrom": [10.5, 10.5, 28.0], "elements": "O O O Si O O O Si Si Si O O O O Si O O O O O O O O O O Si Si O O O Si Si O Si O O Si O O O Si Si Si O Si O O Si O O O O O O O O Si O Si O O Si Si O Si O Si Si O Si O O O Hf O O Hf O O Hf O O O Hf O O Hf Hf Hf O O Hf Hf O O O Hf Hf O O O O O O O Hf O Hf Hf Hf O O O O O O O Hf O O Hf O O Hf O Hf O O O Hf Hf O Hf O O O O O O O O Hf Hf O Ce O Be Be O Be O O O O Be O O Ce O Be O Be", "tags": "100111011010110110000010100110101110001000001010011100100010110000110111221221111112122221112211212222122111121212221111221121111111212112222121111111111111111111", "positions_angstrom": [[6.581, 8.147, 16.749], [8.244, 7.063, 5.076], [1.873, 1.411, 6.896], [10.191, 5.267, 14.843], [2.763, 3.735, 10.194], [2.414, 6.226, 10.021], [1.326, 9.439, 7.165], [6.55, 6.339, 10.674], [9.735, 2.571, 9.515], [7.905, 9.722, 8.372], [6.971, 2.48, 12.052], [9.821, 8.393, 6.355], [7.284, 10.422, 11.847], [0.144, 10.018, 13.988], [4.308, 3.884, 6.285], [4.318, 1.747, 12.06], [5.308, 3.506, 10.352], [9.495, 9.501, 8.702], [7.973, 9.884, 5.161], [5.726, 4.216, 5.562], [7.394, 2.097, 5.429], [3.8, 10.243, 7.39], [9.364, 1.333, 12.513], [7.485, 3.846, 7.478], [7.339, 5.864, 9.324], [7.238, 3.66, 5.865], [0.405, 1.994, 6.645], [0.545, 2.398, 10.42], [4.93, 6.328, 10.561], [1.698, 5.361, 7.632], [3.439, 6.528, 11.217], [2.68, 9.256, 8.012], [9.27, 4.914, 13.554], [3.208, 9.524, 11.104], [8.536, 1.644, 10.105], [7.784, 0.582, 7.491], [1.443, 4.853, 6.101], [3.001, 4.612, 5.59], [5.246, 3.957, 13.146], [8.394, 4.509, 5.087], [8.338, 4.94, 8.336], [3.43, 1.327, 7.285], [1.965, 6.646, 8.571], [0.536, 7.417, 8.628], [6.384, 9.433, 10.962], [4.382, 4.26, 7.889], [9.259, 4.128, 9.386], [0.031, 8.687, 7.757], [7.431, 8.528, 7.333], [2.558, 9.64, 9.608], [3.08, 8.024, 11.69], [2.381, 10.444, 12.171], [0.649, 3.451, 6.008], [0.347, 5.81, 5.298], [6.772, 9.788, 9.453], [4.195, 2.248, 6.198], [9.213, 5.822, 5.613], [9.158, 5.789, 7.24], [5.398, 2.867, 11.884], [9.852, 1.128, 5.765], [3.209, 5.627, 12.536], [8.034, 1.345, 11.629], [8.248, 0.815, 5.937], [3.086, 7.684, 7.952], [8.273, 8.459, 5.918], [10.147, 2.132, 8.04], [1.495, 3.473, 11.178], [4.07, 3.401, 9.294], [3.798, 1.894, 8.757], [9.734, 0.937, 14.046], [7.02, 5.59, 12.052], [6.872, 7.887, 11.19], [9.232, 1.038, 20.648], [5.309, 9.875, 21.348], [5.275, 2.615, 18.82], [4.035, 2.732, 22.546], [5.508, 6.196, 21.036], [1.963, 6.752, 19.197], [1.773, 6.86, 15.964], [1.087, 5.879, 17.605], [9.973, 4.912, 16.459], [7.467, 5.802, 17.516], [1.145, 4.537, 14.51], [2.928, 7.758, 22.292], [9.552, 7.973, 20.211], [1.14, 4.408, 20.853], [5.402, 2.662, 21.006], [7.862, 0.996, 22.184], [0.471, 6.405, 20.836], [9.931, 10.19, 18.633], [0.248, 2.154, 18.93], [5.871, 6.31, 16.27], [2.688, 4.411, 22.155], [3.489, 9.713, 22.741], [8.846, 3.618, 20.225], [8.26, 2.753, 17.453], [0.07, 2.607, 21.113], [1.469, 0.665, 18.222], [6.108, 8.144, 21.838], [6.957, 5.983, 22.533], [3.895, 4.316, 20.51], [6.423, 4.381, 20.629], [2.353, 4.316, 17.656], [8.822, 9.517, 22.146], [1.234, 8.353, 21.383], [8.191, 6.952, 13.318], [10.444, 7.672, 17.472], [7.196, 9.798, 15.507], [8.721, 1.336, 18.656], [8.083, 7.617, 21.707], [7.31, 0.142, 17.923], [9.231, 2.666, 22.665], [4.818, 9.722, 11.089], [1.557, 2.741, 22.718], [1.659, 6.167, 22.597], [1.212, 0.75, 21.177], [4.995, 9.558, 19.165], [8.726, 4.493, 18.161], [8.334, 0.76, 14.831], [9.887, 6.922, 14.747], [10.32, 9.846, 20.584], [3.962, 7.786, 20.634], [3.322, 1.076, 17.54], [3.266, 10.488, 15.746], [6.246, 0.053, 22.924], [4.168, 4.348, 18.295], [7.227, 7.032, 19.983], [5.336, 0.21, 16.093], [3.566, 8.604, 16.772], [3.409, 8.172, 18.708], [5.333, 0.692, 18.103], [1.988, 9.566, 19.18], [7.994, 4.309, 22.031], [1.24, 10.333, 16.484], [6.526, 0.934, 20.619], [10.11, 5.623, 19.046], [4.689, 6.299, 18.429], [6.756, 2.748, 22.514], [9.387, 6.042, 22.043], [3.912, 0.936, 20.67], [4.113, 6.024, 22.555], [0.354, 8.559, 15.672], [2.788, 1.132, 22.316], [4.855, 4.489, 16.392], [3.447, 4.822, 14.429], [4.224, 6.734, 15.052], [0.997, 3.054, 13.876], [1.663, 9.891, 13.475], [0.632, 4.74, 11.529], [2.986, 1.456, 12.768], [7.272, 8.592, 13.991], [8.961, 9.114, 16.214], [6.806, 5.753, 14.572], [2.948, 1.192, 14.324], [3.053, 7.716, 15.503], [2.345, 8.935, 14.569], [1.952, 2.795, 12.625], [8.395, 7.991, 18.09], [9.492, 6.902, 11.932], [6.42, 4.919, 13.318], [0.133, 2.116, 14.627], [10.026, 5.497, 12.129]]}, "structure_after_r2SCAN": {"cell_angstrom": [10.5, 10.5, 28.0], "elements": "O O O Si O O O Si Si Si O O O O Si O O O O O O O O O O Si Si O O O Si Si O Si O O Si O O O Si Si Si O Si O O Si O O O O O O O O Si O Si O O Si Si O Si O Si Si O Si O O O Hf O O Hf O O Hf O O O Hf O O Hf Hf Hf O O Hf Hf O O O Hf Hf O O O O O O O Hf O Hf Hf Hf O O O O O O O Hf O O Hf O O Hf O Hf O O O Hf Hf O Hf O O O O O O O O Hf Hf O Ce O Be Be O Be O O O O Be O O Ce O Be O Be", "tags": "100111011010110110000010100110101110001000001010011100100010110000110111221221111112122221112211212222122111121212221111221121111111212112222121111111111111111111", "positions_angstrom": [[6.894, 8.129, 16.705], [8.244, 7.063, 5.076], [1.873, 1.411, 6.896], [10.414, 5.284, 14.74], [2.904, 3.76, 10.213], [2.469, 6.223, 10.005], [1.326, 9.439, 7.165], [6.621, 6.376, 10.656], [9.787, 2.593, 9.51], [7.905, 9.722, 8.372], [7.127, 2.523, 12.066], [9.821, 8.393, 6.355], [7.357, 10.451, 11.859], [0.364, 10.024, 13.942], [4.308, 3.884, 6.285], [4.503, 1.753, 12.011], [5.442, 3.496, 10.293], [9.495, 9.501, 8.702], [7.973, 9.884, 5.161], [5.726, 4.216, 5.562], [7.394, 2.097, 5.429], [3.8, 10.243, 7.39], [9.502, 1.31, 12.496], [7.485, 3.846, 7.478], [7.367, 5.9, 9.296], [7.238, 3.66, 5.865], [0.405, 1.994, 6.645], [0.634, 2.438, 10.372], [5.001, 6.377, 10.572], [1.698, 5.361, 7.632], [3.495, 6.542, 11.19], [2.68, 9.256, 8.012], [9.457, 4.921, 13.484], [3.282, 9.514, 11.079], [8.626, 1.634, 10.116], [7.784, 0.582, 7.491], [1.443, 4.853, 6.101], [3.001, 4.612, 5.59], [5.389, 3.998, 13.093], [8.394, 4.509, 5.087], [8.338, 4.94, 8.336], [3.43, 1.327, 7.285], [1.965, 6.646, 8.571], [0.536, 7.417, 8.628], [6.462, 9.45, 10.981], [4.382, 4.26, 7.889], [9.267, 4.138, 9.398], [0.031, 8.687, 7.757], [7.431, 8.528, 7.333], [2.604, 9.647, 9.61], [3.091, 8.024, 11.676], [2.522, 10.486, 12.142], [0.649, 3.451, 6.008], [0.347, 5.81, 5.298], [6.791, 9.814, 9.468], [4.195, 2.248, 6.198], [9.213, 5.822, 5.613], [9.158, 5.789, 7.24], [5.556, 2.894, 11.836], [9.852, 1.128, 5.765], [3.328, 5.636, 12.52], [8.152, 1.35, 11.638], [8.248, 0.815, 5.937], [3.086, 7.684, 7.952], [8.273, 8.459, 5.918], [10.147, 2.132, 8.04], [1.619, 3.462, 11.143], [4.16, 3.384, 9.277], [3.798, 1.894, 8.757], [9.95, 0.936, 14.009], [7.152, 5.6, 11.996], [6.979, 7.909, 11.192], [9.567, 1.031, 20.528], [5.644, 9.867, 21.228], [5.597, 2.618, 18.705], [4.37, 2.725, 22.426], [5.843, 6.188, 20.916], [2.297, 6.73, 19.07], [2.082, 6.807, 15.812], [1.388, 5.878, 17.485], [10.235, 4.945, 16.363], [7.748, 5.771, 17.424], [1.352, 4.531, 14.42], [3.263, 7.75, 22.172], [9.88, 7.975, 20.096], [1.475, 4.401, 20.733], [5.737, 2.655, 20.886], [8.197, 0.988, 22.064], [0.806, 6.397, 20.716], [10.266, 10.19, 18.523], [0.582, 2.159, 18.822], [6.143, 6.311, 16.21], [3.023, 4.404, 22.035], [3.824, 9.705, 22.621], [9.174, 3.609, 20.114], [8.577, 2.751, 17.352], [0.405, 2.599, 20.993], [1.799, 0.656, 18.124], [6.442, 8.136, 21.718], [7.292, 5.975, 22.413], [4.229, 4.308, 20.39], [6.758, 4.373, 20.509], [2.659, 4.31, 17.503], [9.157, 9.509, 22.026], [1.569, 8.345, 21.263], [8.375, 6.949, 13.226], [10.81, 7.684, 17.374], [7.466, 9.783, 15.461], [9.048, 1.324, 18.536], [8.418, 7.609, 21.587], [7.625, 0.138, 17.81], [9.566, 2.658, 22.545], [4.891, 9.671, 11.134], [1.892, 2.734, 22.598], [1.994, 6.159, 22.477], [1.547, 0.742, 21.057], [5.322, 9.545, 19.043], [9.027, 4.485, 18.06], [8.588, 0.768, 14.85], [10.148, 6.936, 14.642], [10.654, 9.838, 20.464], [4.297, 7.778, 20.514], [3.643, 1.08, 17.444], [3.568, 10.484, 15.647], [6.581, 0.045, 22.804], [4.46, 4.332, 18.184], [7.562, 7.013, 19.867], [5.629, 0.197, 16.003], [3.875, 8.571, 16.648], [3.741, 8.168, 18.593], [5.648, 0.692, 17.999], [2.33, 9.554, 19.071], [8.329, 4.301, 21.911], [1.552, 10.315, 16.403], [6.86, 0.926, 20.499], [10.419, 5.629, 18.93], [5.005, 6.28, 18.298], [7.091, 2.74, 22.394], [9.722, 6.034, 21.923], [4.247, 0.928, 20.55], [4.448, 6.016, 22.435], [0.649, 8.551, 15.568], [3.122, 1.124, 22.196], [5.138, 4.48, 16.283], [3.642, 4.854, 14.402], [4.513, 6.732, 14.941], [1.194, 3.052, 13.811], [1.868, 9.898, 13.429], [0.799, 4.743, 11.52], [3.172, 1.466, 12.714], [7.515, 8.599, 13.943], [9.258, 9.088, 16.15], [7.056, 5.735, 14.513], [3.209, 1.226, 14.279], [3.337, 7.716, 15.388], [2.608, 8.941, 14.474], [2.104, 2.757, 12.565], [8.723, 7.95, 17.98], [9.635, 6.894, 11.814], [6.61, 4.917, 13.273], [0.349, 2.118, 14.582], [10.168, 5.496, 12.044]]}, "run_times": ["melt and quench of 2 cells with the learned potential PET-MAD, 64 runs (162 atoms): 1,854 to 4,591 s each on 4 vCPUs (AMD EPYC, Intel Xeon).", "r²SCAN relaxation, 128 runs (162 atoms): 320 to 6,192 s each on 16 vCPUs (AMD EPYC, Intel Xeon).", "HSE06 single point, 4 runs (162 atoms): 455 to 1,738 s each on 16 vCPUs (AMD EPYC, Intel Xeon)."]}